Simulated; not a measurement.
{"what": "the Hf 4f and O 1s XPS lines at a defect", "defect": "a vacancy of O", "place": "4.2 Å into the amorphous HfO₂ from interface 1, monolayer WS₂ under amorphous HfO₂", "stack": "amorphous HfO₂ on monolayer WS₂", "series": ["XPS lines: the O vacancy in a stack of amorphous HfO₂ on monolayer WS₂, by its depth at interface 1, monolayer WS₂ under amorphous HfO₂", "XPS lines: the vacancy at site 129 in a stack of amorphous HfO₂ on monolayer MoS₂, and in stacks of the same bonding, by the sheet's metal"], "model": "The clean cell has 198 atoms and is 12.7 × 11.0 Å in the plane. It repeats 6 Å of monolayer WS₂ and 13 Å of amorphous HfO₂, with no vacuum. The periodic stack alternates unstrained monolayer WS₂ with amorphous HfO₂, whose outermost O atoms are 11 Å apart, across van der Waals gaps. One S atom has a weak bond of 2.9 Å to an exposed Hf. The oxide's faces have 2.9 hydroxyl groups per nm². The oxide was melted and quenched alone, between flat walls, on the learned potential NEP89, and then annealed on the learned potential PET-MAD, while a restraint kept the film from polarising along the normal. This one was chosen from 8 that r²SCAN+rVV10 relaxed, by their energies, gaps, built-in fields and odd coordinations. It was made with Mo, of which W then replaced all. r²SCAN+rVV10 aged it by keeping whichever of 294 local disturbances lowered it without ordering the glass further, and relaxed its atoms and its period. It is one model of many possible local structures.", "method": "XPS binding energies by ΔSCF in VASP 6.6.1, with plane waves to 420 eV and PAW potentials, in the screened hybrid HSE06, the meta-GGA r²SCAN and the GGA PBEsol, each self-consistent. A binding energy is the total energy with one core electron taken from one atom, less the ground state's, with the atoms held. The valence electrons relax about the hole. The hole is spherical and has no spin, and the other core electrons are frozen, so there are no multiplets, spin–orbit splittings, satellites or widths. The structures were relaxed beforehand in our DFT code's HSE06 with D3(BJ). The runs have the one k-point (¼, ¼, ¼). The electron leaves the cell, and the hole's periodic images are removed by this study's own solution of Komsa and Pasquarello's model, with the layers' calculated optical permittivities. That leaves a lone hole at its nearest interface, with the thick layer on each side going on for ever, and with any layer of under 8.5 Å between them as it is. No layer has free carriers. That model has 0.9 Å of vacuum on each side of the monolayer, which best fitted the calculated potential about holes in such stacks. The defect has the lowest form that a search found near its site, from starts that were built by rule or proposed by learned potentials. It's named as it was built, and its bonds show what it became. Only a few of the added and near atoms have a hole. Most near ones were picked for a bond to an added atom or for the largest change of their potential in our DFT code, so they aren't typical. Each charge has the spin that a search for lower electronic states found in our DFT code, and keeps it with the hole. Of the charges that stayed at the defect, those given are up to three that HSE06 has lowest as the Fermi level crosses the gap of monolayer WS₂, with the one at its top, and the neutral one of a bare O vacancy. None under −4 was tried, and those over +4 only for some impurities and added protons. The defect's own images are removed by that model too, with static permittivities, and its cell is lined up with the clean stack at the far atoms. The PAW files are H, Hf_sv_GW, O, S_GW and W_sv_GW. VASP's warning from BRMIX comes once, as a charged cell's run starts from neutral atoms' densities, and is harmless there. Where mixing didn't settle, a run went on by direct minimisation, and any error from FEXCP is that first try's.", "known_errors": "Against measurements, this study's HSE06 values (r²SCAN's at metals) were off on average by 0.32 eV (28.4%) in 55 shifts of atoms at interfaces or defects (with the right sign in 50 of the 51 of 0.3 eV or more), 0.33 eV (12.1%) in 16 shifts between layers (with the right sign in 16 of the 16 of 0.3 eV or more) and 0.42 eV (42% of a typical shift of 1 eV) in 38 lines counted from another element's or from a metal's Fermi level. Our marks are 25% with nine right signs in ten for each of the first two groups, and 0.5 eV for the third. By those, the first misses. Without GeO₂'s values, whose miss led us to change Ge's PAW file, the first group was 0.29 eV (26.6%) off, and the first misses. 49 more measured values have no calculated one. A measured peak's assignment to a bonding is itself often inferred, and some were measured on another shell, as Ga's and Ge's 3d. Of the shifts in the first two groups, O's 12 were 0.50 eV (32.1%) off. As a test of the frozen core, HSE06's shifts between gas molecules were set against all-electron ΔSCF in PySCF: Hf 4f was, on average over 3 shifts, 0.29 eV (21%) too large; O 1s was, on average over 15 shifts, 0.02 eV (1%) off. In r²SCAN, a cell of twice the area moved six shifts in three clean stacks by up to 0.04 eV (4% of a shift of 1 eV), and a 4 × 4 mesh of k-points by up to 0.01. A shift between two layers includes this model's interface dipole. Its error can only be judged from the band offsets, which have the functional's own error too. Over this study's defects the size checks average 0.02, 0.03 and 0.07 eV at charges 0, ±1 and ±2 (about 9, 3 and 6% of the initial-state changes), though far-reaching forms have none. At ±3 and ±4, where few have one, the correction for the defect's images averages 0.4 eV (25%). No higher charge has one, so those are the least sure. ", "conventions": "A shift is positive where the binding energy is higher, and counts from a layer's mean line in the clean stack: Hf 4f and O 1s from that of the amorphous HfO₂. A mean line is that of the layer's regular inner atoms, with their mean initial state and the mean screening of up to three of them. A shift's initial-state part is that of the core's Kohn–Sham level in the ground state, and its final-state part is the rest, which comes from how the hole is screened. Each binding energy is calculated as a difference from the same line in a gas, and put on an absolute scale by the measured O 1s at 539.9 eV in H₂O (as given in Huang, J. Chem. Theory Comput., 20, 7990, 2024). A shift uses no measured value. The valence edge of monolayer WS₂ is the lone sheet's, at the layer's middle in the clean stack, in each functional's own bands, and a crystal's includes spin–orbit coupling. Its distance from this cell's last filled level is our DFT code's, with r²SCAN's for PBEsol. A measurement from the Fermi level is higher by that level's height over the edge. An IAO charge is an atom's charge in our DFT code's intrinsic atomic orbitals, in HSE06, without the hole. Atoms keep their numbers in the clean stack. A depth counts from the plane that divides two layers, which an interface's own atoms can lie on either side of. Interface 1 is monolayer WS₂ under amorphous HfO₂. Interface 2 is monolayer WS₂ over amorphous HfO₂. Added atoms follow the last. A change is an atom's binding energy with the defect, less its own in the clean stack. Places in Å count from the defect's centre, with z across the layers. In the model of the images the defect is three Gaussian charges of either sign, at that centre and 4 Å above and below it, which add up to its own and are fitted to the far atoms' levels. A size check is what a cell of twice the area, relaxed again, would add to a line's initial-state part, going by the potential at that atom in our DFT code's HSE06. The values don't include it.", "mean_lines_of_the_clean_stack": [{"line": "Hf 4f", "layer": "amorphous HfO₂", "inner_atoms": 26, "of_which_a_hole_counts_in_the_mean": 3, "shift_eV": "the zero", "Hf 4f binding energy from the valence edge of monolayer WS₂, less that of gaseous HfF₄ from the vacuum, eV": {"HSE06": -10.35, "r²SCAN": -10.0, "PBEsol": -9.82}, "standard_deviation_of_their_initial_state_shifts_in_PBEsol_eV": 0.25, "slope_of_the_layer's_initial_state_shifts_along_z_in_PBEsol_eV_per_nm": 0.07, "part of the line that is screening by the other layers, in the continuum model, eV": 0.0}, {"line": "O 1s", "layer": "amorphous HfO₂", "inner_atoms": 63, "of_which_a_hole_counts_in_the_mean": 3, "shift_eV": "the zero", "O 1s binding energy from the valence edge of monolayer WS₂, eV": {"HSE06": 528.76, "r²SCAN": 529.04, "PBEsol": 529.35}, "standard_deviation_of_their_initial_state_shifts_in_PBEsol_eV": 0.26, "slope_of_the_layer's_initial_state_shifts_along_z_in_PBEsol_eV_per_nm": 0.07, "part of the line that is screening by the other layers, in the continuum model, eV": 0.0}], "the_same_atoms_in_the_clean_stack": [{"atom": "Hf86", "place": "5.7 Å into the amorphous HfO₂ from interface 1", "bonds_angstrom": {"O130": 1.923, "O129": 2.018, "O145": 2.062, "O118": 2.083, "O105": 2.087, "O116": 2.419}, "iao_charge": 1.51, "Hf 4f shift, eV": {"HSE06": -0.3, "r²SCAN": -0.28, "PBEsol": -0.26}, "parts_of_PBEsol's_shift_eV": {"initial_state": -0.34, "final_state": 0.08}}, {"atom": "O106", "place": "4.8 Å into the amorphous HfO₂ from interface 2", "bonds_angstrom": {"Hf55": 2.036, "Hf50": 2.055, "Hf87": 2.077}, "bond_angles_degrees": [105, 110, 138], "iao_charge": -0.75, "O 1s shift, eV": {"HSE06": 0.26, "r²SCAN": 0.27, "PBEsol": 0.24}, "parts_of_PBEsol's_shift_eV": {"initial_state": 0.19, "final_state": 0.05}}, {"atom": "O166", "place": "3.2 Å into the amorphous HfO₂ from interface 1", "bonds_angstrom": {"Hf83": 1.987, "Hf75": 1.988, "Hf69": 2.339}, "bond_angles_degrees": [91, 106, 137], "iao_charge": -0.76, "O 1s shift, eV": {"HSE06": -0.22, "r²SCAN": -0.19, "PBEsol": -0.18}, "parts_of_PBEsol's_shift_eV": {"initial_state": -0.18, "final_state": 0.0}}], "with_the_defect": [{"charge": "+2", "net_spin_moment_mu_B": 0, "Fermi levels at which our DFT code's HSE06 has it lowest of the charges that stayed at the defect, in eV over the valence edge of monolayer WS₂ where that layer comes nearest, in a gap of 2.07 eV": [0.0, 2.07], "place": "4.2 Å into the amorphous HfO₂ from interface 1", "new_bonds_angstrom": {"Hf86–O106": 2.41, "Hf93–O130": 2.73}, "atoms_with_a_hole": [{"atom": "Hf86", "which": "2.5 Å from the defect's centre", "place": "6.1 Å into the amorphous HfO₂ from interface 1", "bonds_angstrom": {"O130": 1.927, "O118": 2.028, "O145": 2.031, "O105": 2.042, "O116": 2.36, "O106": 2.407}, "iao_charge": 1.54, "Hf 4f shift, eV": {"HSE06": 0.56, "r²SCAN": 0.52, "PBEsol": 0.49}, "parts_of_PBEsol's_shift_eV": {"initial_state": 0.47, "final_state": 0.02}, "change_eV": {"HSE06": 0.85, "r²SCAN": 0.8, "PBEsol": 0.76}, "parts_of_PBEsol's_change_eV": {"initial_state": 0.81, "final_state": -0.05}, "size_check_eV": -0.01}, {"atom": "O106", "which": "4.6 Å from the defect's centre", "place": "5.2 Å into the amorphous HfO₂ from interface 2", "bonds_angstrom": {"Hf55": 2.084, "Hf50": 2.106, "Hf87": 2.351, "Hf86": 2.407}, "iao_charge": -0.8, "O 1s shift, eV": {"HSE06": 0.83, "r²SCAN": 0.82, "PBEsol": 0.76}, "parts_of_PBEsol's_shift_eV": {"initial_state": 0.85, "final_state": -0.09}, "change_eV": {"HSE06": 0.57, "r²SCAN": 0.55, "PBEsol": 0.51}, "parts_of_PBEsol's_change_eV": {"initial_state": 0.67, "final_state": -0.16}, "size_check_eV": 0.03}, {"atom": "O166", "which": "1.8 Å from the defect's centre", "place": "3.3 Å into the amorphous HfO₂ from interface 1", "bonds_angstrom": {"Hf83": 2.02, "Hf69": 2.074, "Hf75": 2.133}, "bond_angles_degrees": [94, 121, 145], "iao_charge": -0.76, "O 1s shift, eV": {"HSE06": 1.03, "r²SCAN": 1.01, "PBEsol": 0.95}, "parts_of_PBEsol's_shift_eV": {"initial_state": 0.96, "final_state": -0.01}, "change_eV": {"HSE06": 1.25, "r²SCAN": 1.2, "PBEsol": 1.13}, "parts_of_PBEsol's_change_eV": {"initial_state": 1.14, "final_state": -0.01}, "size_check_eV": 0.02}], "near_atoms_angstrom": {"O166": [-1.37, 0.77, -0.84], "Hf69": [-0.05, 0.19, -2.33], "O105": [2.24, -0.62, 0.43], "Hf83": [-2.14, 0.31, 0.97], "O145": [-1.02, -0.81, 2.07], "Hf86": [0.97, -1.19, 1.92], "O116": [0.0, -2.78, 0.47], "O124": [1.91, 0.78, -2.05], "O108": [-1.41, 2.11, 1.74], "O190": [-1.26, -1.53, -2.37], "O148": [-2.71, -1.49, 0.02], "O130": [1.49, 0.51, 2.66], "O95": [-0.08, 3.07, -0.75], "O178": [1.16, -1.54, -2.57], "Hf73": [2.75, -1.09, -1.45], "Hf63": [0.09, -3.06, -1.68], "O110": [2.71, 2.32, 0.21], "O106": [0.52, -1.94, 4.16]}, "PBEsol's initial-state changes of the near atoms' lines, with no hole, eV": {"O166 1s": 1.14, "Hf69 4f": 0.58, "O105 1s": 0.62, "Hf83 4f": 0.62, "O145 1s": 0.9, "Hf86 4f": 0.81, "O116 1s": 0.25, "O124 1s": 0.49, "O108 1s": 0.38, "O190 1s": 0.46, "O148 1s": 0.45, "O130 1s": 0.36, "O95 1s": 0.37, "O178 1s": 0.5, "Hf73 4f": 0.38, "Hf63 4f": 0.32, "O110 1s": 0.3}}, {"charge": "0", "net_spin_moment_mu_B": 0, "Fermi levels at which our DFT code's HSE06 has it lowest of the charges that stayed at the defect, in eV over the valence edge of monolayer WS₂ where that layer comes nearest, in a gap of 2.07 eV": "none", "place": "4.2 Å into the amorphous HfO₂ from interface 1", "new_bonds_angstrom": {"Hf52–O143": 2.38, "Hf58–O159": 2.43, "Hf93–O130": 2.61}, "atoms_with_a_hole": [{"atom": "Hf86", "which": "2.0 Å from the defect's centre", "place": "5.5 Å into the amorphous HfO₂ from interface 1", "bonds_angstrom": {"O130": 1.999, "O118": 2.054, "O145": 2.067, "O105": 2.076, "O116": 2.285, "Hf69": 3.785}, "iao_charge": 1.25, "Hf 4f shift, eV": {"HSE06": -0.81, "r²SCAN": -0.77, "PBEsol": -0.6}, "parts_of_PBEsol's_shift_eV": {"initial_state": -0.2, "final_state": -0.4}, "change_eV": {"HSE06": -0.51, "r²SCAN": -0.49, "PBEsol": -0.34}, "parts_of_PBEsol's_change_eV": {"initial_state": 0.14, "final_state": -0.48}}, {"atom": "O106", "which": "5.0 Å from the defect's centre", "place": "4.8 Å into the amorphous HfO₂ from interface 2", "bonds_angstrom": {"Hf55": 2.018, "Hf50": 2.046, "Hf87": 2.071}, "bond_angles_degrees": [105, 110, 139], "iao_charge": -0.74, "O 1s shift, eV": {"HSE06": 0.28, "r²SCAN": 0.29, "PBEsol": 0.26}, "parts_of_PBEsol's_shift_eV": {"initial_state": 0.2, "final_state": 0.06}, "change_eV": {"HSE06": 0.02, "r²SCAN": 0.01, "PBEsol": 0.01}, "parts_of_PBEsol's_change_eV": {"initial_state": 0.01, "final_state": 0.0}}, {"atom": "O166", "which": "2.1 Å from the defect's centre", "place": "3.3 Å into the amorphous HfO₂ from interface 1", "bonds_angstrom": {"Hf83": 1.967, "Hf75": 2.039, "Hf69": 2.202}, "bond_angles_degrees": [94, 126, 135], "iao_charge": -0.74, "O 1s shift, eV": {"HSE06": 0.16, "r²SCAN": 0.17, "PBEsol": 0.16}, "parts_of_PBEsol's_shift_eV": {"initial_state": 0.23, "final_state": -0.07}, "change_eV": {"HSE06": 0.38, "r²SCAN": 0.36, "PBEsol": 0.34}, "parts_of_PBEsol's_change_eV": {"initial_state": 0.41, "final_state": -0.07}}], "near_atoms_angstrom": {"Hf86": [1.0, -1.13, 1.32], "O166": [-1.7, 0.84, -0.87], "Hf69": [-0.01, 0.14, -2.09], "Hf83": [-2.1, 0.28, 0.98], "O145": [-0.9, -0.82, 2.08], "O130": [1.62, 0.42, 2.42], "O124": [1.98, 0.86, -2.08], "O116": [-0.09, -2.98, 0.54], "O190": [-1.24, -1.51, -2.32], "O105": [2.89, -0.8, 0.53], "O108": [-1.42, 2.11, 1.75], "O148": [-2.7, -1.53, 0.07], "O95": [-0.08, 3.03, -0.79], "Hf73": [2.73, -0.96, -1.46], "O178": [1.19, -1.5, -2.67], "Hf63": [0.15, -2.99, -1.63], "O110": [2.74, 2.35, 0.21], "O106": [0.39, -2.03, 4.53]}, "PBEsol's initial-state changes of the near atoms' lines, with no hole, eV": {"Hf86 4f": 0.14, "O166 1s": 0.41, "Hf69 4f": -0.19, "Hf83 4f": 0.05, "O145 1s": 0.25, "O130 1s": 0.08, "O124 1s": 0.07, "O116 1s": -0.16, "O190 1s": 0.01, "O105 1s": -0.12, "O108 1s": 0.03, "O148 1s": 0.04, "O95 1s": 0.03, "Hf73 4f": -0.3, "O178 1s": -0.22, "Hf63 4f": -0.12, "O110 1s": 0.0}}], "agreement_of_the_functionals_on_the_changes": {"margin": 0.1, "all methods": {"on_each_atom's_sign": {"agree": 5, "disagree": 0, "too_close_to_tell": 1}, "on_each_pair's_order": {"agree": 15, "disagree": 0}}, "r²SCAN against HSE06": {"on_each_atom's_sign": {"agree": 5, "disagree": 0, "too_close_to_tell": 1}, "on_each_pair's_order": {"agree": 15, "disagree": 0}, "mean_difference": -0.0217, "mean_absolute_difference_as_percent_of_the_mean_size": 4.7, "mean_absolute_difference_in_changes_between_atoms_as_percent_of_their_mean_size": 4.1}, "PBEsol against HSE06": {"on_each_atom's_sign": {"agree": 5, "disagree": 0, "too_close_to_tell": 1}, "on_each_pair's_order": {"agree": 15, "disagree": 0}, "mean_difference": -0.025, "mean_absolute_difference_as_percent_of_the_mean_size": 13.7, "mean_absolute_difference_in_changes_between_atoms_as_percent_of_their_mean_size": 14.9}}, "median minutes for one hole on 32 CPUs, with each functional starting from the last one's orbitals": {"PBEsol": 4.8, "r²SCAN": 4.5, "HSE06": 27.0}, "run_times": ["single points of the ground state in VASP, in PBEsol, then r²SCAN, then HSE06, 3 runs (197 to 198 atoms): 1,654 to 2,594 s each on 32 vCPUs (AMD EPYC, Intel Xeon).", "single points with a core hole in VASP, in PBEsol, then r²SCAN, then HSE06, 15 runs (197 to 198 atoms): 1,378 to 3,503 s each on 32 vCPUs (AMD EPYC, Intel Xeon)."]}